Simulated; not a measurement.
{"formula": "Ni15Al4Si", "space_group": "P4/mmm", "property": "Bader charges", "method": {"name": "r²SCAN, with Bader's analysis of the density", "program": "our DFT code", "known_error": "In our tests on over 100 crystals, our DFT code's and VASP's mean charges of an element differed by 0.01 e in the median, and by about 0.3 e at most, in perchlorates, where our DFT code's match a calculation with all the electrons."}, "notes": ["Sites are numbered by element in the order of the structure's list, and are given only where an element's atoms differ by 0.05 e or more.", "A Bader charge is not an oxidation state: in a salt it's usually smaller, and in an alloy it also counts how the atoms share the space.", "Our own script averages the atoms' charges, and gives any maximum of the density on a bond between two like atoms of a non-metal or metalloid to those atoms.", "Electrons between the atoms, as in an electride, count as an atom's unless the density has a maximum there."], "caution": "The crystal's structure or ground state is in some doubt; see the notes after the results.", "structure": {"cell": {"a": 3.513, "c": 17.583}, "sites": [["Ni", "1a", 0, 0, 0], ["Ni", "2e", 0, 0.5, 0.5], ["Ni", "2g", 0, 0, 0.1972], ["Ni", "2g", 0, 0, 0.3992], ["Ni", "4i", 0, 0.5, 0.0961], ["Ni", "4i", 0, 0.5, 0.2986], ["Al", "2h", 0.5, 0.5, 0.1982], ["Al", "2h", 0.5, 0.5, 0.3992], ["Si", "1c", 0.5, 0.5, 0]], "relaxed_in": "r²SCAN", "starting_structure": "a calculated one from the Alexandria database"}, "values": {"mean_charges_e": {"Ni": -0.58, "Al": 2.05, "Si": 0.45}, "charges_of_unlike_sites_e": {"Ni1": -0.13, "Ni2": -0.68, "Ni3": -0.7, "Ni4": -0.7, "Ni5": -0.41, "Ni6": -0.68}, "mean_basin_volumes_Å3": {"Ni": 12.4, "Al": 5.0, "Si": 10.8}}, "ground_state": {"method": "r²SCAN", "program": "our DFT code", "energy_above_hull_meV_per_atom": 1, "magnetic_order": "ferromagnetic"}, "notes_on_the_results": {"notes": ["The remaining notes are on the crystal's structure and ground state.", "DFT often gives a metal weak moments that the real one lacks, so this one's may not be real."]}, "run_times": {"this_property": ["Our DFT code, r²SCAN single point with Bader charges (20 atoms, 968 k-points, spin-polarised): 5.4 min on 16 vCPUs (Intel Xeon)."]}}